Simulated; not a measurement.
{"formula": "Mg2Au6ZnAl", "space_group": "P-1", "property": "electric field gradients and quadrupole couplings", "method": {"name": "r²SCAN", "program": "dft", "known_error": "These runs use's own PAW data, which differ from the ground state's."}, "notes": ["The gradients are for atoms at rest. Vzz is the tensor's principal value of largest size. A coupling is the size of eQVzz/h, for the isotope's tabulated quadrupole moment Q (Stone, IAEA, INDC(NDS)-0833, 2021). A site's number counts its element's sites in the structure's order.", "Spin–orbit coupling is left out, which can move the gradients at and beside Au. In our tests it moved some heavy elements' by next to nothing, and Bi's in Bi₂Se₃ by over half."], "caution": "Some of these results are doubtful; see the notes after them.", "structure": {"cell": {"a": 4.823, "b": 5.132, "c": 7.346, "alpha": 72.26, "beta": 78.14, "gamma": 84.34}, "sites": [["Mg", "2i", 0.0535, 0.3882, 0.2134], ["Au", "2i", 0.0532, 0.7902, 0.3874], ["Au", "2i", 0.4398, 0.8867, 0.7037], ["Au", "2i", 0.4385, 0.3064, 0.8964], ["Zn", "1a", 0, 0, 0], ["Al", "1h", 0.5, 0.5, 0.5]], "relaxed_in": "r²SCAN", "starting_structure": "a calculated one from the Alexandria database"}, "values": {"sites": {"Mg": {"Vzz_1e21_V_per_m2": -0.47, "asymmetry": 0.83, "isotope": "25Mg", "quadrupole_coupling_size_MHz": 2.26, "highest_NQR_line_MHz": 0.614}, "Au1": {"Vzz_1e21_V_per_m2": -11.1, "asymmetry": 0.79, "Vzz_axis": "at 35° to its shortest bond (to Al)", "isotope": "197Au", "quadrupole_coupling_size_MHz": 147, "highest_NQR_line_MHz": 80.6}, "Au2": {"Vzz_1e21_V_per_m2": -7.02, "asymmetry": 0.88, "Vzz_axis": "at 75° to its shortest bond (to Mg)", "isotope": "197Au", "quadrupole_coupling_size_MHz": 92.9, "highest_NQR_line_MHz": 52.1}, "Au3": {"Vzz_1e21_V_per_m2": 8.46, "asymmetry": 0.68, "Vzz_axis": "at 53° to its shortest bond (to Zn)", "isotope": "197Au", "quadrupole_coupling_size_MHz": 112, "highest_NQR_line_MHz": 60.1}, "Zn": {"Vzz_1e21_V_per_m2": -5.11, "asymmetry": 0.82, "isotope": "67Zn", "quadrupole_coupling_size_MHz": 15.1, "highest_NQR_line_MHz": 4.11}, "Al": {"Vzz_1e21_V_per_m2": 2.15, "asymmetry": 0.83, "isotope": "27Al", "quadrupole_coupling_size_MHz": 7.64, "highest_NQR_line_MHz": 2.08}}}, "ground_state": {"method": "r²SCAN", "program": "dft", "energy_above_hull_meV_per_atom": 64, "magnetic_order": "none"}, "notes_on_the_results": {"notes": ["By Löwdin's projections in the DFT code, Au1's d orbitals hold 9.75 electrons, and dxy + dx²−y² − (dxz + dyz)/2 − dz² is +0.02, with z along the axis of Vzz; Au2's d orbitals hold 9.75 electrons, and dxy + dx²−y² − (dxz + dyz)/2 − dz² is 0.00, with z along the axis of Vzz; Au3's d orbitals hold 9.76 electrons, and dxy + dx²−y² − (dxz + dyz)/2 − dz² is −0.01, with z along the axis of Vzz. These counts move charge from anions to cations, so they compare only between sites with like neighbours, and to about 0.03 electron. A positive imbalance makes Vzz more positive, but uneven p orbitals, which aren't counted, often outweigh it.", "The gradient at Au1, Au2 and Au3 is less sure than the known error says. Those of linear gold(I) were 11 to 38% too small, and those of square-planar gold(III) up to 1.9 mm/s off, most of all where the measured one is near zero.", "At Mg, Zn and Al, a coarser mesh of k-points may change the gradient by up to a quarter, or by 0.04 × 10²¹ V/m² where it is small.", "Where the asymmetry is near 1, Vzz's sign and axis say little."]}, "run_times": {"this_property": ["r²SCAN single point with electric field gradients (10 atoms, 2,640 k-points): 3.0 min on 16 vCPUs (Intel Xeon).", "r²SCAN single point with electric field gradients on a coarser k-mesh as a check (10 atoms, 1,232 k-points): 89 s on 16 vCPUs (Intel Xeon).", "r²SCAN single point (10 atoms, 540 k-points): 23 s on 16 vCPUs (AMD EPYC).", "Together these used 78 vCPU-minutes."]}}